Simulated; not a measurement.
{"formula": "TiRuRhGa", "space_group": "F-43m", "property": "surface energy and work function", "of": {"face": "(1 1 0)", "termination": "TiRuRhGa, with TiRuRhGa at 2.14 Å beneath it as cut"}, "method": {"name": "r²SCAN on a slab", "program": "dft", "known_error": "In our r²SCAN tests, work functions were 0.2 eV too low on average and up to 0.7 (37 faces of 16 crystals), and five elements' mean surface energies within 21% of measurement; compounds' are untested."}, "notes": ["The surface stress is rough: in our test on one face of a metal, it went from 0.8 to 1.9 N/m with the mesh and the thickness.", "The cut breaks 15.4 Ru–Rh (3.03 Å), 15.4 Ti–Ga (3.03 Å), 7.7 Rh–Ga (2.62 Å), 7.7 Ru–Ga (2.62 Å), 7.7 Ti–Rh (2.62 Å) and 7.7 Ti–Ru (2.62 Å) bonds per nm², for the two new faces together.", "The slab is bare and stoichiometric. A learned potential (PET-OMat) chose its cut and starting positions, from which r²SCAN relaxed it. A reconstruction may have been missed, and no other thickness was tried."], "structure": {"cell": {"a": 6.054}, "sites": [["Ti", "4a", 0, 0, 0], ["Ru", "4c", 0.25, 0.25, 0.25], ["Rh", "4d", 0.75, 0.75, 0.75], ["Ga", "4b", 0.5, 0.5, 0.5]], "relaxed_in": "r²SCAN", "starting_structure": "a calculated one from the Alexandria database", "slab": {"atoms": 28, "thickness_A": 15.0, "surface_cell": {"a": 4.28, "b": 6.05, "gamma": 90.0}}}, "values": {"surface_energy_J_per_m2": 2.43, "work_function_eV": 4.46, "tensile_surface_stress_averaged_over_directions_N_per_m": 3.0, "outer_atoms_move_out_from_slab_middle_A": {"Ti": -0.06, "Ru": -0.11, "Rh": -0.1, "Ga": 0.17}}, "ground_state": {"method": "r²SCAN", "program": "dft", "energy_above_hull_meV_per_atom": 0, "magnetic_order": "none"}, "run_times": {"this_property": ["The learned potential PET-OMat, first guess at the structure, which DFT may not use (4 atoms): 9 s on 4 vCPUs (AMD EPYC).", "The learned potential PET-OMat, screening and relaxations of candidate slabs, 3 runs (at most 112 atoms): from 19 s (1 face) to 55 s (8 faces) on 16 vCPUs, summing to 1.7 min.", "r²SCAN relaxation in a fixed cell, 6 runs (cell with vacuum): from 24 s (16 atoms, 81 k-points, 5 steps) to 2.2 min (40 atoms, 36 k-points, 6 steps) on 16 vCPUs (Intel Xeon), summing to 7.9 min.", "r²SCAN single point, 6 runs: from 18 s (20 atoms, 169 k-points, cell with vacuum) to 2.3 min (32 atoms, 104 k-points, cell with vacuum) on 16 vCPUs, summing to 7.5 min.", "r²SCAN single point, 5 runs: from 52 s (16 atoms, 169 k-points, cell with vacuum) to 2.4 min (4 atoms, 3,627 k-points) on 4 vCPUs (Intel Xeon), summing to 7.0 min.", "Together these used 5.0 vCPU-hours.", "These runs were for 6 cuts of its faces together."]}}